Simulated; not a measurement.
{"material": "AlN with Yb on 25% of the cation sites, stress-free", "wanted": "its permittivity, stiffness and piezoelectric constants", "series": ["AlN with 12 X on cation sites, in a cell of 48 formula units, stress-free: the element X changes", "AlN with n Yb on cation sites, in a cell of 48 formula units, stress-free: the number n changes"], "method": "Plane-wave PAW DFT in our DFT code, at 0 K, in a neutral periodic cell of 48 formula units, Al36Yb12N48, with a smooth cutoff centred at 570 eV (510 in HSE06). Structures were searched with the learned potential PET-MAD, and relaxed on the forces of r²SCAN+rVV10. The cations are in one fixed quasi-random arrangement. The cell's a and c are relaxed, and it keeps its hexagonal shape. The 4f shell of Yb is held in the core. Values in r²SCAN, PBEsol, LDA and HSE06 are each relaxed again in that functional, on its own lattice. Gaps are between the last filled and the first empty level on four k-points that include Γ, after a search for lower electronic states. Optical permittivities and Born charges are by perturbation theory, on k-points that our DFT code refines. The ions' harmonic response, the stiffness and the Berry phases are by finite differences on the k-point (¼, ¼, ¼), and in HSE06 on those four points.", "definitions": "Permittivities are relative and at fixed strain, stiffnesses are at fixed field, and piezoelectric constants are the proper ones. All are those of one domain, with no part from moving walls, hopping defects or a change of phase. Axis 3 is c, from a cation to the anion that it bonds along c, and the tensors are averaged about it. d33f = e33/C33 and e31f = e31 − e33·C13/C33 are a clamped film's, kt² = e33²/(e33² + ε₀·ε33·C33), and the sound speed is the longitudinal one at open circuit. The effective polar frequency is that at which one vibration with all the Born charges' strength would give the ions' part of the permittivity. The shifts are means along axis 3, for a field or a strain along it, and linearity is tested only there. Coordinations are Hoppe's effective ones.", "known_errors": ["Mean errors of r²SCAN+rVV10 against measurements at room temperature, with marks that were set beforehand: undoped wurtzites' stiffness, 5% on 15 values (mark 10%); undoped wurtzites' piezoelectric constants, 17% on 6 values (mark 20%); undoped wurtzites' static permittivity, 8% on 5 values (mark 15%); AlScN's stiffness, 5% on 14 values (mark 10%) and 8% on 6 changes with doping (mark 50%); AlScN's piezoelectric constants e, 10% on 11 values (mark 20%) and 22% on 2 changes with doping (mark 50%); AlScN's piezoelectric constants d, 13% on 7 values (mark 30%); d33 in wurtzite alloys other than AlScN, 57% on 4 values (mark 30%), which misses; their gain in d33, 37% on 6 changes with doping (mark 50%); AlN alloys' coupling, 36% on 7 values (mark 30%) and 65% on 2 changes with doping (mark 50%), which misses; AlN alloys' sound speed, 6% on 5 values (mark 7%) and 20% on 3 changes with doping (mark 50%); AlN alloys' static permittivity, 19% on 8 values (mark 20%); wurtzites' optical permittivity, 12% on 11 values (mark 10%) and 37% on 5 changes with doping (mark 50%), which misses.", "For AlN and its alloys alone, the sizes were off by these amounts: static permittivity −35 to +15% (9 values); constants e −13 to +24% (14 values); constants d −22 to +28% (9 values); coupling −4 to +94% (7 values); stiffness −16 to +14% (19 values); optical permittivity −6 to −3% (3 values).", "Most alloys' measured values are films' or resonators', and laboratories differ by up to about half, so that error may not all be the method's. Strained films, GaN's piezoelectric constants and hosts other than AlN, GaN and ZnO weren't checked against measurements.", "Against denser k-meshes, in three alloys, the semilocal permittivities, stiffnesses and e33 moved by 0.2% at most, and the shears' e by under 2%.", "In 8 polar cells VASP, along our DFT code's patterns of shifts, differed on average by 12.6% in the ions' part of ε33, 1.2% in e33 and 0.3% in C33.", "In 12 nitride alloys, the standard deviation between two or three quasi-random arrangements was 0 to 8% in e33, 1 to 12% in d33f and 0 to 5% in ε33."], "phases": {"wurtzite": {"static_permittivity_33": {"r²SCAN+rVV10": 11.68, "r²SCAN": 11.72, "PBEsol": 12.38, "LDA": 12.13, "HSE06": 11.69}, "static_permittivity_11": {"r²SCAN+rVV10": 9.1, "r²SCAN": 9.14, "PBEsol": 9.63, "LDA": 9.43, "HSE06": 9.01}, "optical_permittivity_33": {"r²SCAN+rVV10": 4.98, "r²SCAN": 4.96, "PBEsol": 5.46, "LDA": 5.38, "HSE06": 4.81}, "optical_permittivity_11": {"r²SCAN+rVV10": 4.83, "r²SCAN": 4.81, "PBEsol": 5.27, "LDA": 5.2, "HSE06": 4.66}, "e33_C_per_m2": {"r²SCAN+rVV10": 2.02, "r²SCAN": 1.96, "PBEsol": 2.11, "LDA": 2.2, "HSE06": 2.02}, "e31_C_per_m2": {"r²SCAN+rVV10": -0.74, "r²SCAN": -0.71, "PBEsol": -0.75, "LDA": -0.78, "HSE06": -0.74}, "e15_C_per_m2": {"r²SCAN+rVV10": -0.34, "r²SCAN": -0.32, "PBEsol": -0.35, "LDA": -0.36, "HSE06": -0.33}, "d33_pm_per_V": {"r²SCAN+rVV10": 12.7, "r²SCAN": 12.1, "PBEsol": 15.1, "LDA": 15.3, "HSE06": 12.8}, "d31_pm_per_V": {"r²SCAN+rVV10": -5.2, "r²SCAN": -5.0, "PBEsol": -6.1, "LDA": -6.2, "HSE06": -5.3}, "d15_pm_per_V": {"r²SCAN+rVV10": -3.6, "r²SCAN": -3.4, "PBEsol": -4.0, "LDA": -4.0, "HSE06": -3.5}, "d33f_pm_per_V": {"r²SCAN+rVV10": 7.73, "r²SCAN": 7.5, "PBEsol": 8.8, "LDA": 8.81, "HSE06": 7.8}, "e31f_C_per_m2": {"r²SCAN+rVV10": -1.7, "r²SCAN": -1.63, "PBEsol": -1.83, "LDA": -1.92, "HSE06": -1.69}, "thickness_coupling_kt2_percent": {"r²SCAN+rVV10": 13.1, "r²SCAN": 12.4, "PBEsol": 14.5, "LDA": 15.3, "HSE06": 13.2}, "C33_GPa": {"r²SCAN+rVV10": 261, "r²SCAN": 261, "PBEsol": 239, "LDA": 249, "HSE06": 258}, "C11_GPa": {"r²SCAN+rVV10": 303, "r²SCAN": 302, "PBEsol": 285, "LDA": 299, "HSE06": 301}, "C12_GPa": {"r²SCAN+rVV10": 140, "r²SCAN": 136, "PBEsol": 136, "LDA": 144, "HSE06": 137}, "C13_GPa": {"r²SCAN+rVV10": 124, "r²SCAN": 121, "PBEsol": 122, "LDA": 129, "HSE06": 123}, "C44_GPa": {"r²SCAN+rVV10": 94, "r²SCAN": 94, "PBEsol": 87, "LDA": 91, "HSE06": 95}, "sound_speed_along_c_km_per_s": {"r²SCAN+rVV10": 7.41, "r²SCAN": 7.39, "PBEsol": 7.16, "LDA": 7.25, "HSE06": 7.39}, "gap_eV": {"r²SCAN+rVV10": 3.7, "r²SCAN": 3.72, "PBEsol": 3.11, "LDA": 3.21, "HSE06": 4.39}, "lattice_constants_A": {"r²SCAN+rVV10": [3.267, 5.084], "r²SCAN": [3.271, 5.096], "PBEsol": [3.273, 5.083], "LDA": [3.247, 5.036], "HSE06": [3.273, 5.087]}, "what_explains_them_in_r²SCAN+rVV10": {"c_over_a": 1.556, "mean_u": 0.3901, "least_and_most_buckling_of_a_column_A": [0.23, 0.69], "volume_per_cation_site_A3": 23.49, "density_g_per_cm3": 5.478, "by_element": {"Al": {"coordination": 4.0, "bond_A": 1.91, "bader_charge_e": 2.49, "born_charge_11_33_e": [2.6, 2.71], "shift_against_N_pm_per_MV_per_cm": 0.25, "shift_against_N_pm_per_percent_of_strain": 0.9}, "Yb": {"coordination": 4.0, "bond_A": 2.181, "bader_charge_e": 1.91, "born_charge_11_33_e": [2.93, 3.23], "shift_against_N_pm_per_MV_per_cm": 0.43, "shift_against_N_pm_per_percent_of_strain": 2.32}, "N": {"coordination": 3.6, "bond_A": 1.941, "bader_charge_e": -2.35, "born_charge_11_33_e": [-2.68, -2.84]}}, "largest_shear_stress_that_the_held_shape_leaves_GPa": 1.5, "effective_polar_frequency_11_33_per_cm": [593, 499], "ions'_part_of_the_permittivity_33": {"linear": 6.7, "between fields of ±1 MV/cm": 6.69}, "with_the_ions_clamped": {"e33_C_per_m2": -0.48, "C33_GPa": 391}, "ions'_part_of_e33_C_per_m2": {"linear": 2.5, "between strains of ±0.5%": 2.5}}}}, "changes": {"from": "AlN, stress-free", "the wurtzite phase's static permittivity along c": {"r²SCAN+rVV10": 2.53, "r²SCAN": 2.55, "PBEsol": 2.59, "LDA": 2.6, "HSE06": 2.54, "methods_agree_on_the_sign": "yes"}, "the wurtzite phase's e33, in C/m²": {"r²SCAN+rVV10": 0.51, "r²SCAN": 0.5, "PBEsol": 0.52, "LDA": 0.56, "HSE06": 0.49, "methods_agree_on_the_sign": "yes"}, "the wurtzite phase's d33 with its plane clamped, in pm/V": {"r²SCAN+rVV10": 3.81, "r²SCAN": 3.69, "PBEsol": 4.32, "LDA": 4.38, "HSE06": 3.78, "methods_agree_on_the_sign": "yes"}, "the wurtzite phase's thickness coupling kt², in %": {"r²SCAN+rVV10": 6.3, "r²SCAN": 6.0, "PBEsol": 6.9, "LDA": 7.4, "HSE06": 6.1, "methods_agree_on_the_sign": "yes"}, "the wurtzite phase's C33, in GPa": {"r²SCAN+rVV10": -123, "r²SCAN": -123, "PBEsol": -115, "LDA": -122, "HSE06": -123, "methods_agree_on_the_sign": "yes"}}, "r²SCAN+rVV10_structure_of_the_wurtzite_phase": {"cell_A": [[9.8, 0.0, 0.0], [0.0, 11.316, 0.0], [0.0, 0.0, 10.169]], "fractional_positions": {"Al": "0.9994 0.0060 0.9980; 0.1585 0.2528 0.0030; 0.9968 0.1619 0.2502; 0.1600 0.4118 0.2452; 0.9902 0.0025 0.5028; 0.1454 0.2557 0.4994; 0.9914 0.1702 0.7510; 0.1525 0.4156 0.7535; 0.9990 0.4992 0.9957; 0.0032 0.6733 0.2555; 0.1517 0.9221 0.2621; 0.9913 0.4978 0.5055; 0.1504 0.7550 0.5069; 0.9858 0.6631 0.7448; 0.1544 0.9201 0.7461; 0.3265 0.1766 0.2679; 0.5065 0.4069 0.2629; 0.5129 0.2471 0.4950; 0.3323 0.4942 0.0087; 0.5036 0.7482 0.9958; 0.5116 0.9235 0.2625; 0.5153 0.7512 0.5086; 0.5086 0.9104 0.7436; 0.8374 0.2468 0.9966; 0.6734 0.1582 0.2635; 0.6788 0.9959 0.5050; 0.8340 0.2496 0.5066; 0.6783 0.1626 0.7431; 0.8397 0.4168 0.7533; 0.6659 0.5027 0.9966; 0.8380 0.7470 0.9959; 0.8414 0.9194 0.2547; 0.6811 0.5028 0.5090; 0.8342 0.7507 0.5041; 0.6811 0.6717 0.7536; 0.8434 0.9141 0.7466", "Yb": "0.1457 0.7517 0.9921; 0.3322 0.9980 0.0111; 0.5075 0.2565 0.0109; 0.3328 0.9935 0.4823; 0.3238 0.1648 0.7339; 0.5077 0.4163 0.7359; 0.3328 0.6735 0.2417; 0.3231 0.4938 0.4817; 0.3312 0.6720 0.7422; 0.6774 0.9924 0.9922; 0.8410 0.4119 0.2426; 0.6708 0.6723 0.2402", "N": "0.9998 0.0039 0.1897; 0.1585 0.2476 0.1938; 0.9924 0.1635 0.4395; 0.1313 0.4087 0.4284; 0.9962 0.0085 0.6894; 0.1355 0.2610 0.6851; 0.9987 0.1692 0.9409; 0.1628 0.4166 0.9454; 0.0219 0.5177 0.1806; 0.1508 0.7674 0.2046; 0.9950 0.6623 0.4453; 0.1362 0.9111 0.4451; 0.9974 0.5008 0.6934; 0.1366 0.7588 0.6972; 0.9733 0.6494 0.9275; 0.1510 0.9323 0.9296; 0.3307 0.0056 0.2382; 0.5036 0.2409 0.2278; 0.3251 0.1929 0.4574; 0.5265 0.4122 0.4530; 0.3325 0.9734 0.6986; 0.5209 0.2333 0.6803; 0.3192 0.1795 0.9485; 0.4990 0.4357 0.9463; 0.3357 0.4745 0.2072; 0.5014 0.7792 0.1780; 0.3322 0.6914 0.4680; 0.5293 0.9068 0.4453; 0.3093 0.4881 0.6910; 0.5274 0.7516 0.6916; 0.3411 0.6579 0.9698; 0.4999 0.8988 0.9253; 0.6728 0.9996 0.2091; 0.8314 0.2277 0.1848; 0.6764 0.1601 0.4496; 0.8327 0.4136 0.4575; 0.6768 0.9963 0.6970; 0.8337 0.2528 0.6935; 0.6846 0.1729 0.9267; 0.8339 0.4133 0.9503; 0.6497 0.4885 0.1818; 0.8559 0.7623 0.1836; 0.6729 0.6637 0.4541; 0.8364 0.9136 0.4441; 0.6940 0.5135 0.6961; 0.8352 0.7542 0.6899; 0.6709 0.6685 0.9500; 0.8603 0.9033 0.9326"}}, "run_times": ["one phase's search with PET-MAD, and its r²SCAN+rVV10 relaxations in our DFT code (96 atoms): 209 s on 4 vCPUs (AMD EPYC).", "one phase's search with PET-MAD, and its r²SCAN+rVV10 relaxations in our DFT code (96 atoms): 150 s on 8 vCPUs (AMD EPYC).", "r²SCAN+rVV10 relaxations and responses to fields and strains, for 1 phase, in our DFT code (96 atoms): 881 s on 8 vCPUs (AMD EPYC).", "the phases relaxed again in r²SCAN, in our DFT code, with steps from PET-MAD (96 atoms): 59 s on 4 vCPUs (AMD EPYC).", "r²SCAN relaxations and responses to fields and strains, for 1 phase, in our DFT code (96 atoms): 575 s on 8 vCPUs (AMD EPYC).", "the phases relaxed again in PBEsol, in our DFT code, with steps from PET-MAD (96 atoms): 32 s on 4 vCPUs (AMD EPYC).", "PBEsol relaxations and responses to fields and strains, for 1 phase, in our DFT code (96 atoms): 407 s on 8 vCPUs (AMD EPYC).", "the phases relaxed again in LDA, in our DFT code, with steps from PET-MAD (96 atoms): 43 s on 4 vCPUs (AMD EPYC).", "LDA relaxations and responses to fields and strains, for 1 phase, in our DFT code (96 atoms): 469 s on 8 vCPUs (AMD EPYC).", "HSE06 relaxations and responses to fields and strains, for 1 phase, in our DFT code (96 atoms): 137 s on one H200."]}